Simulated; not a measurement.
{"formula": "Tl2In3I5", "space_group": "C2/m", "property": "spin–orbit splittings at the band edges", "method": {"name": "r²SCAN with spin–orbit coupling", "program": "dft", "known_error": "In our tests on 11 semiconductors with no atom heavier than tellurium, r²SCAN's split-off energies were typically 5% under the measured ones (in Carrier and Wei, arXiv:cond-mat/0403409), while its gaps are usually too narrow, and its spin splittings have had only one test against measurement (Sakano et al., arXiv:1205.3005)."}, "notes": ["The bands, and so the gap, were made self-consistent with spin–orbit coupling, with no atom moved.", "The crystal has an inversion, which with time reversal keeps every level twofold, so no band's spins are split.", "Coordinates of k are in the reciprocal axes of the conventional cell.", "The remaining notes are on the crystal's structure and ground state.", "Without spin–orbit coupling, the gap in r²SCAN+rVV10 of a halide of Tl or Pb is typically about 10% too narrow.", "With spin–orbit coupling a gap in r²SCAN+rVV10 is usually too narrow, so it needn't be nearer the real one than the gap without."], "structure": {"cell": {"a": 16.217, "b": 4.89, "c": 11.959, "beta": 119.46}, "sites": [["Tl", "4i", 0.3991, 0, 0.6014], ["In", "2a", 0, 0, 0], ["In", "4i", 0.1976, 0, 0.8], ["I", "2c", 0, 0, 0.5], ["I", "4i", 0.2011, 0, 0.2971], ["I", "4i", 0.3994, 0, 0.0976]], "relaxed_in": "r²SCAN+rVV10", "starting_structure": "a calculated one from the Alexandria database"}, "values": {"r²SCAN_gap_without_the_coupling_eV": 1.59, "r²SCAN_gap_with_the_coupling_eV": 1.43, "valence_top_at": "zone-boundary point k = (1, 0, −0.5)", "conduction_bottom_at": "zone-boundary point k = (1, 0, −0.5)", "valence_spin_splitting_meV": 0, "valence_spin_splitting_coefficient_α_eV_Å": 0, "conduction_spin_splitting_meV": 0, "conduction_spin_splitting_coefficient_α_eV_Å": 0}, "ground_state": {"method": "r²SCAN+rVV10", "program": "dft", "energy_above_hull_meV_per_atom": 46, "magnetic_order": "none"}, "notes_on_the_results": {"notes": ["Without the coupling, neither edge is a threefold level that lies clear of the other bands, so no split-off energy is given."]}, "run_times": {"this_property": ["r²SCAN single point, 2 runs (10 atoms): 11 s (30 k-points) and 21 s (108 k-points) on 4 vCPUs (Intel Xeon).", "r²SCAN single point with band energies (10 atoms, 30 k-points, bands at 63 k-points): 8 s on 16 vCPUs (AMD EPYC).", "r²SCAN single point with band energies (10 atoms, 30 k-points, bands at 38 k-points): 27 s on 4 vCPUs (Intel Xeon).", "r²SCAN+SOC single point with band energies (10 atoms, 30 k-points, with a search for the band edges over many further k-points): 17 s on 16 vCPUs (AMD EPYC).", "Together these used 11 vCPU-minutes."]}}